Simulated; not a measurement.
{"formula": "ScMgIr2Ga2", "space_group": "P-3m1", "property": "relaxed structure and formation energy", "method": {"name": "r²SCAN", "program": "our DFT code", "known_error": "On alloys and other crystals with few anions or none in our tests, it missed measured formation enthalpies by 0.05 eV per atom and volumes by 1.5% on average. Its competing phases and elements may have used any of our builds. Put on one zero, their energies agreed within 0.13 meV per atom in nine of ten, but about one magnetic run in fifty ended in another state."}, "notes": ["A learned potential took the relaxation's first steps, and DFT finished it. No distortion of lower symmetry was looked for, except any that an order of spins or orbitals brings, so the crystal may be unstable against one.", "The values with spin–orbit coupling rest on a further run, with no atom moved. All the others leave it out. In our tests on six compounds, our DFT code and VASP differed by 0.01 eV per atom on average in the coupling's effect on the formation energy.", "The hull is built from a list of measured and predicted phases of these elements, in the same method. Most of those were relaxed by a learned potential and then loosely by DFT, which in a few left the potential's cell as it was.", "In our tests the cohesive energies of 22 transition metals missed by 0.4 eV per atom on average, and a compound carries its elements' errors in proportion.", "The states at the Fermi level are averaged over about 0.1 eV.", "The formation energy is relative to hcp Sc (ferromagnetic in r²SCAN, unlike the real metal; the moments lower that metal by about 40 meV per Sc atom), hcp Mg, fcc Ir and α-Ga.", "Our list of phases has no other structure of this formula, so none was compared."], "values": {"formation_energy_eV_per_atom": -0.679, "energy_above_hull_meV_per_atom": 65, "cohesive_energy_eV_per_atom": 4.96, "band_gap_eV": 0.0, "states_at_fermi_level_per_eV_per_atom": 0.22, "unenhanced_sommerfeld_coefficient_mJ_per_K2_per_mol_of_atoms": 0.53, "density_g_per_cm3": 10.41, "volume_Å3_per_atom": 15.77, "magnetic_order": "none", "formation_energy_with_spin_orbit_eV_per_atom": -0.662, "band_gap_with_spin_orbit_eV": 0.0, "states_at_fermi_level_with_spin_orbit_per_eV_per_atom": 0.23, "dimensions_of_bonding": 3, "is_polar": false, "nearest_neighbours_Å": {"Ir–Ga": 2.53, "Mg–Ir": 2.76, "Sc–Ga": 2.86}, "neighbours": {"Sc": "6 Ga at 2.86 Å, 2 Mg at 2.90 Å and 6 Ir at 3.05 Å", "Mg": "6 Ir at 2.76 Å, 2 Sc at 2.90 Å and 6 Ga at 2.93 Å", "Ir": "5 Ga (3 at 2.53, 1 at 2.68 and 1 at 3.12 Å), 3 Mg at 2.76 Å and 3 Sc at 3.05 Å", "Ga": "5 Ir (3 at 2.53, 1 at 2.68 and 1 at 3.12 Å), 3 Sc at 2.86 Å and 3 Mg at 2.93 Å"}, "shortest_distances_of_other_pairs_Å": {"Ir–Ir": 3.42, "Ga–Ga": 3.73}, "lowest_mixture_of_other_formulas": [{"formula": "ScIr2Ga", "space_group": "Fm-3m", "share_of_atoms": 0.303, "formation_energy_eV_per_atom": -0.872, "structure_is_from": "the Materials Project"}, {"formula": "Sc6Ir5Ga7", "space_group": "P6_3/mcm", "share_of_atoms": 0.273, "formation_energy_eV_per_atom": -0.943, "structure_is_from": "OQMD"}, {"formula": "Mg2IrGa", "space_group": "P6_3/mmc", "share_of_atoms": 0.242, "formation_energy_eV_per_atom": -0.508, "structure_is_from": "Alexandria"}, {"formula": "MgIrGa2", "space_group": "P2_1/c", "share_of_atoms": 0.182, "formation_energy_eV_per_atom": -0.549, "structure_is_by_analogy": true}], "energy_above_that_mixture_meV_per_atom": 65}, "structure": {"cell": {"a": 4.341, "c": 5.797}, "sites": [["Sc", "1a", 0, 0, 0], ["Mg", "1b", 0, 0, 0.5], ["Ir", "2d", "1/3", "2/3", 0.299], ["Ga", "2d", "1/3", "2/3", 0.7613]], "relaxed_in": "r²SCAN", "before_relaxation": {"source": "a calculated one from the Alexandria database", "space_group": "P-3m1", "cell": {"a": 4.383, "c": 5.828}, "sites": [["Sc", "1a", 0, 0, 0], ["Mg", "1b", 0, 0, 0.5], ["Ir", "2d", "1/3", "2/3", 0.2904], ["Ga", "2d", "1/3", "2/3", 0.763]]}}, "notes_on_the_results": {"notes": ["No lower state came from starting with parallel spins."]}, "run_times": {"relaxation_and_ground_state": ["The learned potential PET-MAD, first guess at the structure, which DFT may not use (6 atoms): 12 s on 4 vCPUs (AMD EPYC).", "Our DFT code, r²SCAN single point, 5 runs (6 atoms): from 6 s (384 k-points, light settings) to 10 s (384 k-points, spin-polarised, light settings) on 4 vCPUs (AMD EPYC), summing to 41 s.", "Our DFT code, r²SCAN relaxation (6 atoms, 525 k-points, 7 steps): 17 s on 4 vCPUs (AMD EPYC).", "Our DFT code, r²SCAN relaxation (6 atoms, 972 k-points, 5 steps): 9 s on 16 vCPUs (AMD EPYC).", "Our DFT code, r²SCAN single point with band energies (6 atoms, 486 k-points, bands at 231 k-points): 16 s on 4 vCPUs (AMD EPYC).", "Our DFT code, r²SCAN single point with density of states (6 atoms, 240 k-points, 1,920-point k-mesh for the density of states): 8 s on 4 vCPUs (AMD EPYC).", "Our DFT code, r²SCAN+SOC single point with density of states (6 atoms, 240 k-points, 1,920-point k-mesh for the density of states): 15 s on 16 vCPUs (AMD EPYC).", "Together these used 13 vCPU-minutes."]}}